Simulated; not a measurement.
{"film": "amorphous In–Ga–Zn oxide (In:Ga:Zn = 2:2:1)", "defect": "one Cl in place of an O", "series": "Cl atoms in place of O in amorphous In–Ga–Zn oxide (In:Ga:Zn = 2:2:1), from site to site", "method": "Plane-wave PAW DFT in our DFT code, at the one k-point (¼, ¼, ¼) and at the film's own fixed lattice. r²SCAN found the structures, with the middle of a smooth cutoff at 330 eV in the searches and then at 540 eV. HSE06, DD-PBE0 and HISS are single points at those structures, at 510 eV. DD-PBE0 has 1/ε∞ = 0.278 of exact exchange, by the film's calculated ε∞, and HISS is a double range-separated hybrid. An even number of electrons was relaxed without spin, and then tested for a lower magnetic state in r²SCAN, but not in the hybrids. \"HSE06, relaxed\" is no single point, but has each structure converged again in HSE06. At each charge DFT relaxed starting structures about the site. Where a first round of those gave a form of the wanted sort, with an even number of electrons, a learned potential proposed more. The lowest form of that sort was taken, which needn't be the lowest in the cell. Where hops were searched, it then settled, step by step, into any lower minimum that it reaches with its charge kept, either over less than 0.2 eV or, if that minimum is no hop away, by a way no higher than its lowest hop. The film wasn't annealed about it. At +1 it's the ion Cl⁻ at the chosen O's site, or within 2.5 Å of it. At −1, r²SCAN searched for a form that traps two further electrons on metals, of which one lies within 4.2 Å of that site or of the ion. Where there is none, or the level (+1/−1) lies over the conduction edge, it's a shallow donor as far as this search shows, and any such trap is at most metastable. Its starts had the ion at or beside its site, so that form and level are for an ion that has had no time to diffuse away. Parting into a neutral vacancy and a distant ion is often lower, and is estimated apart, where both were calculated. That adds the vacancy's formation energy to that of the added ion that is its cell's lowest in r²SCAN, with no interaction or barrier. Charge 0 wasn't searched, since all three traps of one electron that we tested gave it to the band in a larger cell. A formation energy has the Fermi level at the same method's conduction edge, counts Cl from ½Cl₂ and O from ½O₂ at rest, and has Kumagai and Oba's correction for a charge's images. A level (q/q′) is the Fermi level at which those charges' lowest forms tie. Unless they say otherwise, levels are counted from the same method's conduction edge in the perfect cell, with its atoms at rest, so a positive one is in the band. The valence edge is that cell's highest filled level, and a level under it means that the holes would rather be in the band. Two charges' forms may lie at different places, and what is calculated from both then includes the energy of that move. The edges are from a 2×2×2 mesh through Γ. Electrons that spread over more than a quarter of the atoms are the band's, and give no value. Atoms' charges and spins, lengths and harmonic wavenumbers are r²SCAN's, the last with all but the defect's own atoms held. A free energy adds the ideal gases, those atoms' modes and an O₂'s spin states, less the chosen O's three modes for each O of the film that those atoms include or replace, and no other change in the film's vibrations or edges. To see whether the glass itself had relaxed, each of r²SCAN's forms was undone and relaxed, which can miss a gain. A form one hop away wasn't, and may include one. It's the end of a hop that was recorded, and others may end lower. In, Ga and Zn count as bonded to O, F or N within 2.65, 2.35 and 2.5 Å, and to Cl within 0.35 more. Two anions are bonded within 2.1 Å, or 2.3 with Cl. A metal's count of O leaves out an added O₂. Its bond to O is broken or made if it passes that length by 0.15 Å on both sides. Coordinates are in Å from the middle of the defect's anions, or from the O that has most of a lone hole, as are a form's distances to the chosen site and to other forms. The film's change leaves out any atom that is added or taken out, with its bonds.", "film's_making": "The film is modelled by 8 cubic, periodic and stoichiometric cells of 168 atoms, with no surface and no hydrogen of their own. A learned potential cooled each from a melt, at 10 K/ps from 1,900 to 700 K, at no pressure. r²SCAN relaxed the cells to zero pressure, though a cube keeps a shear stress of about 1 GPa, and aged them: it put a vacancy (neutral, and +2) or a proton at each O, or a hydride beside each metal atom, relaxed, undid that and relaxed again, and kept any form that was over 0.04 eV lower with no O–O or metal–metal bond. A wider search can still find lower ones. A sputtered or ALD film isn't made so, and its structure may differ.", "known_errors": "At 30 sites of ten such defects in three compositions, r²SCAN's search was repeated with up to twice the starts and other random shakes. Of their 55 forms, 51 kept their energy within 0.05 eV. The other four differed by 0.3 to 0.5 eV (20 to 35% of r²SCAN's mean gap), two each way, so a search can miss a lower form. The two that fell were among the five traps beside F or Cl, so the level (+1/−1) may well be too high, there by 0.15 eV. In cells four times as large, relaxed again in r²SCAN at the lower cutoff and with no new search, 55 formation energies moved by 0.13 eV, and 39 levels by 0.12 (root mean squares; both about 9% of that gap). Those of charged added O, of two holes and of two trapped electrons moved by up to 0.5. At the same structures, 16 r²SCAN levels differed in VASP by 0.04 eV, and 47 formation energies by 0.08 (root mean squares; 3 and 6% of that gap). At 15 sites this defect's formation energy at +1 was higher there, by 0.13 eV (9%) on average, for a reason that we haven't traced. From each method's conduction edge, 27 two-electron levels of added O, and of N, F or Cl in an O's place, lay on average 0.60 eV higher in r²SCAN than in the RPA with G₀W₀'s edge, and 0.42 higher in HSE06 (20 and 14% of G₀W₀'s gap). DD-PBE0's and HISS's differed from the RPA's by 2 and 4% of it (root mean squares).", "lab_check": "No energy or level of this defect in an amorphous film was compared with a measurement, so those and their trends with composition are unchecked. In crystals, the enthalpies of making ZnCl₂, GaCl₃ and InCl₃ from their metals' oxides and Cl₂, with O₂ given off, were compared with measured ones, at 298 K and with r²SCAN's harmonic modes. HSE06's were 0.06 eV off for each Cl (a root mean square; 25% of these small enthalpies), within our bar of 0.2 eV, r²SCAN's 28%, DD-PBE0's 24% and HISS's 9%. HSE06's changes between metals were off by 12% of the measured changes, within our bar of 50%. None has dispersion, which would lower these open crystals, so errors may cancel there. HSE06's gap of amorphous InGaZnO₄ is 21% under measured ones, and DD-PBE0's and HISS's are 8 to 9% over.", "cell": {"atoms": "In28 Ga28 Zn14 O98", "side_Å": 12.98, "film's_density_g/cm³": 5.88}, "site": "cell 8, site 84 (In3Zn), an O that was chosen at random, apart from its cell's others", "that_O_in_the_perfect_film": {"its_metals_(and_how_many_O_each_has)": "In at 2.12 Å (5 O), Zn at 2.13 Å (5 O), In at 2.19 Å (6 O), In at 2.25 Å (5 O)", "Bader_charge_e": -1.28, "electron's_potential_energy_over_the_mean_at_O_eV": 0.66, "atoms_within_3.5_Å_of_it_xyz": "O 0.00 0.00 0.00; In -1.00 -0.97 -1.60; Zn 0.53 2.06 -0.07; In -0.81 0.27 2.01; In 1.22 -1.82 0.50; O -1.50 2.05 0.71; O 2.00 1.51 1.13; O 0.60 -1.29 2.41; O -0.36 -2.70 -0.64; O 2.35 -1.20 -1.09; O 0.29 0.09 -2.93; O -2.88 -0.25 -0.97; Ga 2.08 0.15 -2.31; Ga -2.80 1.51 -0.42; O -2.50 -1.05 2.01"}, "cell's_gap_eV": {"r²SCAN": 1.27, "HSE06": 2.41, "DD-PBE0": 3.39, "HISS": 3.33, "HSE06, relaxed": 2.46}, "calculated_static_permittivity_in_the_correction": 12.5, "charges": [{"charge": "+1", "starting_structures": "25", "it_is": "a chloride ion", "its_anions": [{"atom": "Cl", "its_metals_(and_how_many_O_each_has)": "In at 2.57 Å (4 O), In at 2.58 Å (5 O), Zn at 2.76 Å (5 O), In at 2.95 Å (4 O)", "Bader_charge_e": -0.66}], "from_the_chosen_site_Å": 0.72, "film's_change": {"furthest_move": "Zn by 1.39 Å", "move_over_0.5_Å": "1 Zn, 1 O and 1 In", "bonds_broken": "2 In–O and 1 Zn–O", "bonds_made": "1 In–O and 2 Zn–O"}, "atoms_within_3.5_Å_xyz": "Cl 0.00 0.00 0.00; In -1.01 -1.69 -1.64; In -0.94 -0.41 2.37; Zn 1.72 2.15 -0.18; O 2.38 0.93 1.23; O -2.20 1.35 1.33; In 1.35 -2.54 0.63; O 0.30 -0.60 -2.89; Ga -2.94 0.74 -0.21; O 2.35 -1.74 -0.96; Ga 2.08 -0.43 -2.26; O -2.82 -1.01 -0.85; O 0.36 2.59 -1.76; O 0.65 -1.88 2.46; O -0.37 -3.20 -0.39; O -0.15 1.38 3.17", "its_own_atoms'_wavenumbers_cm⁻¹": [259, 229, 163], "formation_energy_eV": {"r²SCAN": 1.1, "HSE06": 1.33, "DD-PBE0": 1.72, "HISS": 1.73, "HSE06, relaxed": 1.36}, "of_which_the_images'_correction_in_r²SCAN_eV": 0.13, "to_add_for_a_free_energy_eV": {"against": "1 bar of Cl₂ and 0.2 bar of O₂", "100 °C": -0.04}}, {"charge": "−1", "starting_structures": "48, of which 34 shared their charge with a band, or had no bond to hold it", "it_is": "a chloride ion, with two electrons trapped near it", "its_anions": [{"atom": "Cl", "its_metals_(and_how_many_O_each_has)": "In at 2.56 Å (4 O), In at 2.66 Å (3 O)", "Bader_charge_e": -0.66}], "trapped_electrons": {"in_a_bond_whose_level_is_mixed_with_r²SCAN's_highest_valence_state,_or_lies_under_it": "In with 4 O (and gains 0.56 e), In with 3 O (and gains 0.62 e)", "closest_of_those_metals": "In–In at 3.02 Å, against 3.98 in the perfect film"}, "from_the_chosen_site_Å": 0.73, "film's_change": {"furthest_move": "O by 2.45 Å", "move_over_0.5_Å": "4 O, 1 Zn and 2 In", "bonds_broken": "5 In–O and 1 Zn–O", "bonds_made": "2 In–O, 2 Ga–O and 2 Zn–O"}, "atoms_within_3.5_Å_xyz": "Cl 0.00 0.00 0.00; In -0.96 -1.65 -1.70; In -0.54 -0.94 2.43; Zn 1.70 2.30 -0.53; O -2.36 1.65 0.96; In 1.57 -2.58 0.43; O 2.50 1.46 0.98; O -0.20 1.17 2.89; O 2.13 -1.81 -1.41; O 0.17 -0.54 -3.10; Ga -3.02 0.78 -0.43; O -0.35 -3.12 -0.37; O -2.84 -0.99 -0.99; O 0.29 2.56 -2.02; Ga 1.99 -0.42 -2.63; Zn -0.94 2.79 1.61; O 2.79 -1.29 1.39", "its_own_atoms'_wavenumbers_cm⁻¹": [248, 185, 154], "trapped_electrons'_Kohn–Sham_level_from_the_conduction_edge_eV": {"HSE06": -1.68, "DD-PBE0": -2.56, "HISS": -2.28, "HSE06, relaxed": -1.72}, "formation_energy_eV": {"r²SCAN": 3.6, "HSE06": 3.47, "DD-PBE0": 3.07, "HISS": 3.38, "HSE06, relaxed": 3.43}, "of_which_the_images'_correction_in_r²SCAN_eV": 0.07, "to_add_for_a_free_energy_eV": {"against": "1 bar of Cl₂ and 0.2 bar of O₂"}}], "between_the_charges'_forms_in_r²SCAN_Å": {"+1 and −1": 0.2}, "levels_from_the_conduction_edge_eV": {"(+1/−1)": {"r²SCAN": 1.25, "HSE06": 1.07, "DD-PBE0": 0.68, "HISS": 0.83, "HSE06, relaxed": 1.04}}, "stablest_of_these_charges_at_the_conduction_edge,_before_any_hop": {"r²SCAN": "+1", "HSE06": "+1", "DD-PBE0": "+1", "HISS": "+1", "HSE06, relaxed": "+1"}, "those_methods_agree_on_it": true, "notes": ["At charge −1, the film doesn't go back once the defect is undone, but in r²SCAN stays 0.11 eV over where it began.", "In r²SCAN, HSE06, DD-PBE0, HISS and relaxed HSE06 it's a shallow donor here, unless the ion can leave its site behind, and this form at −1 is at most metastable."], "note_on_the_runs": "A run of rough relaxations has up to four, with the time of all and the steps of the longest.", "run_times": ["rough r²SCAN relaxations of a search, in our DFT code, 36 runs (168 atoms): 100 to 1,485 s each on 4 vCPUs (AMD EPYC, Intel Xeon).", "relaxations with a learned potential, and not DFT (168 atoms): 7 s on one shared H100.", "r²SCAN relaxation and single point, in our DFT code, 4 runs (168 atoms): 152 to 381 s each on 8 vCPUs (AMD EPYC, Intel Xeon).", "single points in HSE06, DD-PBE0, HISS, with the search for lower states, in our DFT code, 2 runs (168 atoms): 42 to 50 s each on one H100.", "HSE06 relaxation and single point, in our DFT code, 2 runs (168 atoms): 24 to 25 s each on one H100.", "r²SCAN force constants by finite differences, in our DFT code, 3 runs (168 atoms): 167 to 296 s each on 8 vCPUs (AMD EPYC).", "the molecule Cl₂ in each method, with its modes, in our DFT code (2 atoms): 482 s on 8 vCPUs (Intel Xeon).", "the molecule O₂ in each method, in our DFT code (2 atoms): 53 s on one H100.", "rough r²SCAN relaxations of a search, in our DFT code (168 atoms): 38 s on 8 vCPUs (AMD EPYC).", "single points in HSE06, DD-PBE0, HISS, with the search for lower states, in our DFT code (168 atoms): 41 s on one H200.", "HSE06 relaxation and single point, in our DFT code (168 atoms): 28 s on one H200.", "single points in r²SCAN, HSE06, DD-PBE0, HISS, with the search for lower states, in our DFT code (168 atoms): 121 s on one H200.", "single points in HSE06, with the search for lower states, in our DFT code (168 atoms): 41 s on one H200."]}